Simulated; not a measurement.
{"formula": "Ti2AuAl3", "space_group": "R-3m", "property": "electric field gradients and quadrupole couplings", "method": {"name": "r²SCAN", "program": "dft", "known_error": "These runs use the DFT code's usual PAW data, as the ground state did."}, "notes": ["The gradients are for atoms at rest. Vzz is the tensor's principal value of largest size. A coupling is the size of eQVzz/h, for the isotope's tabulated quadrupole moment Q (Stone, IAEA, INDC(NDS)-0833, 2021).", "Spin–orbit coupling is left out, which can move the gradients at and beside Au. In our tests it moved some heavy elements' by next to nothing, and Bi's in Bi₂Se₃ by over half.", "The gradients are those of the magnetic state, whose order, uneven filling of the orbitals or slight distortion can give a site a gradient or an asymmetry that the structure's symmetry forbids. Where it makes a site's atoms differ, the largest is given. An NQR line leaves out the hyperfine field of that order, which would split it.", "The remaining notes are on the crystal's structure and ground state.", "r²SCAN can give a metal moments that are too large, or that the real one lacks, and can choose the wrong order."], "caution": "Some of these results are doubtful; see the notes after them.", "values": {"sites": {"Ti": {"Vzz_1e21_V_per_m2": -1.47, "asymmetry": 0.0, "isotope": "49Ti", "quadrupole_coupling_size_MHz": 8.8, "highest_NQR_line_MHz": 1.89}, "Au": {"Vzz_1e21_V_per_m2": 7.03, "asymmetry": 0.0, "Vzz_axis": "along c", "isotope": "197Au", "quadrupole_coupling_size_MHz": 92.9, "highest_NQR_line_MHz": 46.5}, "Al": {"Vzz_1e21_V_per_m2": 0.35, "asymmetry": 0.68, "isotope": "27Al", "quadrupole_coupling_size_MHz": 1.24, "highest_NQR_line_MHz": 0.345}}}, "structure": {"cell": {"a": 5.195, "c": 12.407}, "sites": [["Ti", "6c", 0, 0, 0.3786], ["Au", "3a", 0, 0, 0], ["Al", "9d", 0.5, 0, 0.5]], "relaxed_in": "r²SCAN", "starting_structure": "a guess, made by putting other elements into another crystal's structure, and relaxing or resizing it with learned potentials"}, "ground_state": {"method": "r²SCAN", "program": "dft", "energy_above_hull_meV_per_atom": 18, "magnetic_order": "ferromagnetic", "kind_of_order_is_decided_in_this_method": false}, "notes_on_the_results": {"notes": ["By Löwdin's projections in the DFT code, Au's d orbitals hold 9.52 electrons, and dxy + dx²−y² − (dxz + dyz)/2 − dz² is +0.05, with z along the axis of Vzz. These counts move charge from anions to cations, so they compare only between sites with like neighbours, and to about 0.03 electron. A positive imbalance makes Vzz more positive, but uneven p orbitals, which aren't counted, often outweigh it.", "The gradient at Au is less sure than the known error says. Those of linear gold(I) were 11 to 38% too small, and those of square-planar gold(III) up to 1.9 mm/s off, most of all where the measured one is near zero.", "At Ti and Al, a coarser mesh of k-points may change the gradient by up to a quarter, or by 0.04 × 10²¹ V/m² where it is small.", "The remaining notes are on the crystal's structure and ground state.", "Another structure of this formula, one from Alexandria in space group P6_3/mmc, lies 18 meV per atom below the crystal.", "The magnetic order is undecided, since the lowest states are too close to rank with confidence."]}, "run_times": {"this_property": ["r²SCAN single point with electric field gradients (6 atoms, 16×16×16 k-mesh, spin-polarised): 77 s on 4 vCPUs (Intel Xeon).", "r²SCAN single point with electric field gradients on a coarser k-mesh as a check (6 atoms, 2,000 k-points, spin-polarised): 63 s on 4 vCPUs (Intel Xeon).", "r²SCAN single point (6 atoms, 1,024 k-points, spin-polarised): 36 s on 4 vCPUs (AMD EPYC).", "Together these used 12 vCPU-minutes."]}}